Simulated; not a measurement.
{"step": "Al(CH3)3Br* → Al(CH3)3* + Br*", "face": "Mo(110)", "about": "Part of a network of reactions for the thermal atomic layer deposition of Mo on itself. The slab was cut from the crystal at rev-vdW-DF2's lattice (a = 3.149 Å), and is 6.7 Å thick, with its lowest 50% of atoms held. In rev-vdW-DF2's tests of this slab with Cl, CO and an adatom, a finer k-mesh than the energies' moved an energy of adsorption by up to 0.03 eV (1.5%), a wider cell (where the site was the same) by 0.02 eV (0.8%), and more held layers by 0.02 eV (0.9%), where the percentages are of those energies' mean size. ", "method": "Plane-wave PAW DFT in our DFT code. rev-vdW-DF2 made the structures and vibrations, from starts that learned potentials proposed, and r²SCAN+rVV10, optB88-vdW and RPBE are single points on those structures. optB88-vdW is close kin to rev-vdW-DF2, so their agreement shows little, and RPBE has no dispersion, so it binds large fragments too weakly. A star marks what is adsorbed. Each fragment is alone in its cell on a clean face, where a film that grows is crowded and rough. Energies are electronic, with no zero-point energy unless they say so. The slab is Mo64, with its lowest 32 atoms held, in a cell of 1.12 nm² by 25 Å, with a dipole correction. Its k-mesh is 2×2 shifted for structures and 3×3 for energies, which are extrapolated from a Gaussian smearing of 0.2 eV. Each energy had a search for lower electronic states. rev-vdW-DF2's also tested for a magnet, and the other methods have spin only where it found one. Wavenumbers are with the slab held still, so by the reduced mass the stretch of a bond to one of its atoms is too low, by up to about half where that atom is much the lighter. Reactants and products are each at their lowest found, and apart, from runs that aren't among those timed here. For a metal complex that any cycle doses, a whole silane, H2, O2, O3 and N2O, that is only among the forms in which it lands from the gas. Atoms count as bonded within 1.22 times the sum of their covalent radii plus 0.1 Å, and hollows of different stacking aren't told apart.", "search": "The learned potential PET-MAD began 18 scans and 40 guesses with the bonds half made, and refined the lowest. DFT tried 1 of the lowest paths, and a lower one may exist. Moves between sites and conformers are taken to be faster than the step. One calculator jumped between all these structures, which is the likely cause of any warning on its trajectory's energy.", "known_errors": ["Against 15 barriers of small molecules on Ru, Rh, Ir and NiAl, derived from measurements (three are those of functionals that match molecular beams, one of them RPBE), the mean absolute error was 0.41 eV (46% of the mean size) in rev-vdW-DF2, 0.50 (55%) in r²SCAN+rVV10, 0.35 (39%) in optB88-vdW and 0.16 (18%) in RPBE. On average rev-vdW-DF2 put the 7 from the gas 0.56 eV (77%) too low, the 5 splittings on the surface 0.29 eV (31%) too low and the 3 recombinations 0.28 eV (22%) too high. In rev-vdW-DF2, 29 differences between them of over 0.2 eV (0.87 on average) were 58% off, and 86% had the right sign. So rev-vdW-DF2 missed our pass mark (0.2 eV and 25%, with differences under 50% off and 85% right in sign). RPBE met it. Trends between faces are barely tested. No measured case had a halogen, a precursor or a large ligand, or was on Mo or a silicide.", "In all 26 whole reactions that were checked against tabulated enthalpies (of metal halides, carbonyls and RuO₄), all four methods put the way from the gaseous precursor to the film too far uphill, by a mean 1.6 to 1.9 eV a molecule (47% to 57% of the mean size). Their spread doesn't show this error, and how it's shared among the steps is unknown.", "A random 162 steps were searched again on PET-MAD alone, about three times as hard and from another seed. In rev-vdW-DF2 its top was over 0.1 eV lower (about 14% of a typical barrier) in 24, and that much higher in 11. Only 10 of the lower ones were converged saddles that lead to the products, and those were at most 0.5 eV lower.", "As a test of the program alone, VASP made r²SCAN+rVV10 single points on the same structures for 1099 steps of smaller fragments without spin. Its barriers differed from our DFT code's by a mean 0.004 eV (0.6% of their mean size), and by at most 0.03."], "outcome": "On the lowest proposed path DFT couldn't converge this step's saddle, so the barrier is only an estimate, which may be too high or too low. The top is no stationary point: DFT relaxed it with its reacting coordinates held where PET-MAD's path was highest, and with springs on any other bond within the adsorbate that was about to part. ", "reaction_energy_eV": {"rev-vdW-DF2": -1.24, "r²SCAN+rVV10": -1.4, "optB88-vdW": -1.08, "RPBE": -0.75, "range": "0.65 eV, 58% of their mean size (0.32 eV without RPBE)", "signs": "agree"}, "in_rev-vdW-DF2": {"apart": {"Al(CH3)3Br*": "Br to 3 Mo; C to 1 Mo", "Al(CH3)3*": "Al to 3 Mo; C to 1 Mo (×3)", "Br*": "Br to 3 Mo"}, "at_the_top": {"bonds_to_the_slab_Å": {"Br2–Mo(s)": [2.67, 2.76, 2.83], "C11–Mo(s)": [2.67]}, "own_bonds_Å": {"Al1–Br2": 2.8, "Al1–C3": 1.97, "Al1–C7": 1.97, "Al1–C11": 2.01}, "bader_charge_e": -0.62, "bader_charges_e": {"Al1": 2.25, "Br2": -0.6, "C3": -0.72, "C7": -0.73, "C11": -0.73}, "work_function_eV": {"clean": 4.84, "with_it": 4.55}, "d_band_centre_of_the_bonded_atoms_when_clean_eV": -0.21, "largest_move_of_a_slab_atom_Å": 0.1, "wavenumbers_cm-1": "14 45 57 73 83 88 93 103 112 134 150 167 178 216 257 502 559 575 598 608 653 678 715 780 1026 1182 1184 1349 1373 1383 1392 1402 1405 2657 2752 2898 2925 2963 2983 2990 2996 3007", "structure_Å": "Al1 0.00 0.00 3.91; Br2 2.20 0.19 2.18; C3 1.08 -0.64 5.42; H4 0.43 -0.86 6.29; H5 1.81 0.11 5.76; H6 1.62 -1.57 5.19; C7 -0.76 1.81 3.85; H8 -1.27 2.05 4.80; H9 0.01 2.59 3.70; H10 -1.50 1.95 3.04; C11 -0.85 -1.38 2.73; H12 -0.02 -1.88 2.17; H13 -1.43 -2.19 3.22; H14 -1.56 -0.82 2.08; Mo(s) 0.95 1.16 0.02; Mo(s) 1.99 -1.50 0.01; Mo(s) 3.79 1.08 0.01; Mo(s) -0.83 -1.50 0.07"}}, "notes": ["Past the top further bonds part, to give Al(CH3)2* + CH3* + Br*, so the path doesn't end at the equation's products, and any backward rate follows only from detailed balance."], "doubts": ["Some of these results are doubtful; see the notes after them."], "notes_on_the_results": {"doubts": ["Al(CH3)3Br* has a pose 1.26 eV lower in rev-vdW-DF2 that counts as broken, though its Al–C distance is only 2.76 Å, so its energy depends on where a bond is taken to end."]}, "run_times": ["a search for a fragment's poses with the learned potential PET-MAD (78 atoms): 495 s on 16 vCPUs (AMD EPYC).", "a search for a step's saddles with the learned potential PET-MAD (78 atoms): 988 s on 16 vCPUs (Intel Xeon).", "rev-vdW-DF2 search for a saddle and its ends in our DFT code, with the learned potential PET-MAD choosing the steps (78 atoms): 2,157 s on 16 vCPUs (AMD EPYC).", "rev-vdW-DF2 relaxation of a slab in our DFT code (64 atoms): 29 s on 16 vCPUs (AMD EPYC).", "rev-vdW-DF2 single point on a slab in our DFT code, with a search for lower electronic states, 3 runs (64 to 78 atoms): 20 to 328 s each on 16 vCPUs (AMD EPYC).", "r²SCAN+rVV10 single point on a slab in our DFT code, with a search for lower electronic states, 2 runs (64 to 78 atoms): 165 to 166 s each on 16 vCPUs (AMD EPYC).", "optB88-vdW single point on a slab in our DFT code, with a search for lower electronic states, 2 runs (64 to 78 atoms): 41 to 69 s each on 16 vCPUs (AMD EPYC).", "RPBE single point on a slab in our DFT code, with a search for lower electronic states, 2 runs (64 to 78 atoms): 45 to 73 s each on 16 vCPUs (AMD EPYC).", "rev-vdW-DF2 force constants of an adsorbate by finite differences in our DFT code, 3 runs (78 atoms): 689 to 1,443 s each on 16 vCPUs (Intel Xeon)."]}